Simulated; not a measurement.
{"title": "Solution and diffusion of Cl in amorphous Ta₄N₅", "host": "amorphous Ta₄N₅", "guest": "Cl", "method": "Plane-wave PAW DFT in VASP 6.6.1, as means over periodic cells of 100 to 120 atoms that learned potentials quenched. The learned potential PET-MAD-S 1.6 mapped the guest's sites and hops. r²SCAN chose among them, and relaxed the lowest site and the highest saddle. PBEsol and RPBE are single points on those structures, scaled to their own volumes of the host, and may themselves prefer others. The searches, relaxations and vibrations used 400 eV, the k-point (¼, ¼, ¼), Gaussian smearing of 0.15 eV and, for most elements, cheaper PAW files. The final single points used 500 eV, a shifted 2×2×2 mesh and smearing of 0.1 eV, extrapolated to none, with the files N_GW_new, Cl_h, Ta_pv. Atoms were moved without spin. r²SCAN's final run was repeated from starting moments for the glass alone, and for another structure if that or a rough test of its own gained over 0.01 eV. The lower counts, and the other methods have no spin. r²SCAN favours moments, so a few μB in a cell needn't mean that the real glass is magnetic. The potential's own forces on the glass alone were subtracted from it, and we added weak springs against the glass's rearrangements, which it puts too low. Sites and tops were ranked by DFT's single points, less the potential's estimate of their further relaxation, and it also chose the steps of DFT's relaxations. The highest saddle was converged on DFT's forces, has a negative curvature along its mode, and was relaxed to both sides. The energies of the other sites and tops are r²SCAN's single points at structures that the potential relaxed, and so are too high, and can lie over the converged saddle. The chain's neighbours and jumps are all the potential's, and its sample of places is spread evenly over the potential's ranking.", "lab_check": "This sort of case hasn't been checked against measurements. For H in metallic glasses, the same calculation mostly gave barriers that were too high, by 30 to 80%, and too low a D.", "known_errors": "Six cells with H, O or F were repeated in r²SCAN in four ways: on a 3×3×3 mesh, at 600 eV with more exact PAW files, relaxed on the final settings, and in a second program (our DFT code). The activation energy of diffusion moved by at most 0.08 eV or 6%, and the solution energy by at most 0.03 eV or 14% for H, and 0.11 eV or 3% for O and F. The search can err by more. A harder map, from another seed, changed neither energy in three cells with H. In six with O or F it left the solution energy alone, and changed the activation energy by −7 to +3%, or once by −13% through a fall of the glass's own. In three with Cl it moved the solution energy by −0.9 to +0.2 eV (up to 70%), and the activation energy by −8 to +39%. Relaxing four more sites in DFT gave a lower total energy in 2 of 12 cells with O or F, by 8 and 24% of the activation energy, perhaps through falls of the glass's own. No other guest had these tests. They came before a further search, with the guest in each host atom's place, which a cell names if it had it. Between the cells of one glass, the activation energy of diffusion has a standard deviation of about 15%. The solution energy's is 0.06 eV for H in alloys and 0.2 eV in nitrides and carbides (of a typical 0.4 eV), 0.2 to 0.3 eV for N, O and F (about 10%), 0.3 to 0.4 eV for B, C and Cl (35 to 50%), and 0.2, 0.45 and 0.7 eV for He, S and Ar (about 20%). Br's is 0.7 eV, as large as its typical value. A smaller difference between two hosts may be chance.", "the_host": {"cells": "3 periodic cells with no surface, chosen from four or five for a low energy and no strong Bragg peak, though so small a cell can be partly ordered or demixed. Learned potentials quenched them from the melt (NEP89, under 1 GPa, at about 600 K/ps), with springs to keep hot anions from pairing. The learned PET-MAD-S 1.6 annealed each briefly and kept whichever of 330 or more local disturbances, swaps of unlike atoms among them, lowered it, and r²SCAN relaxed it to about zero stress, in our DFT code, which also gave its density and modulus. Such a glass can still settle further, and a deposited film can be more porous, less pure or crystalline.", "atoms_in_a_cell": {"N": 65, "Ta": 52}, "density_g_cm3": 12.26, "rough_bulk_modulus_GPa": 240.0}, "definitions": "The guest is one added, neutral atom in a cell of fixed size. No atom is taken out, so a slow reaction with the film could end lower. Its solution energy is that of the lowest site found, over the glass and one atom's share of Cl₂ gas, in the same method. The activation energy of permeation is that of the highest saddle on the lowest chain of hops found that repeats without end, in whichever direction is easiest, from the same zero, and can be negative. That of diffusion is the difference of the two. Both are for a dilute guest that has found the lowest site, with no pores, surfaces or other guests, and none of the three includes vibrations. A chain restores the glass once in each period, so any easier way that leaves it changed, as by trading places with its atoms, is missed. Sites at which the potential shows that the glass has had a fall of its own aren't used. Where DFT still finds that the glass's moves at the site or the saddle lower it without the guest, that energy counts from the lower glass. The guest's own damage can hide such a fall, and none is taken out of the total energies of the chain and the other places. Vibrations are the guest's own, harmonic, with the host held, and at the saddle the two highest count. All three can be real there, since the unstable mode also moves the host. A zero-point term is to be added to its energy. D can be off by several orders of magnitude, and by most when cold. It's the chain's mean squared jump times the quantum harmonic rate from the lowest site over the highest saddle, with no tunnelling, no other sites filled and no other saddles. Its mean over the cells is geometric. A partial volume comes from the rise in pressure and the host's rough bulk modulus, and so does the estimated change at a relaxed volume, which isn't included in any value. Neighbours are at most 15% farther than the nearest atom, or 28% once each distance is divided by the sum of the two covalent radii. atoms_near gives the x, y and z from the guest, in Å, of the atoms within 3.4 Å. Charges are Bader's.", "means_over_the_cells": {"solution_energy_eV": {"r²SCAN": -1.15, "PBEsol": -1.3, "RPBE": -0.52}, "activation_energy_of_permeation_eV": {"r²SCAN": 2.94, "PBEsol": 2.56, "RPBE": 3.24}, "activation_energy_of_diffusion_eV": {"r²SCAN": 4.16, "PBEsol": 3.95, "RPBE": 3.72}, "zero-point_terms_eV": {"r²SCAN": {"solution_energy": 0.03, "activation_energy_of_permeation": 0.03, "activation_energy_of_diffusion": -0.01}}, "log10_of_D_in_m²_per_s": {"25 °C": {"r²SCAN": -77.2, "PBEsol": -73.6, "RPBE": -69.9, "spread": 7.3}, "100 °C": {"r²SCAN": -63.1, "PBEsol": -60.2, "RPBE": -57.2, "spread": 5.9}, "400 °C": {"r²SCAN": -38.0, "PBEsol": -36.4, "RPBE": -34.8, "spread": 3.2}}, "log10_of_the_ideal_gas's_pressure_in_bar_that_half_fills_the_lowest_site": {"25 °C": {"r²SCAN": -28.9, "PBEsol": -34.0, "RPBE": -7.4, "spread": 26.6}, "100 °C": {"r²SCAN": -21.3, "PBEsol": -25.3, "RPBE": -4.0, "spread": 21.3}, "400 °C": {"r²SCAN": -7.8, "PBEsol": -10.0, "RPBE": 1.8, "spread": 11.8}}}, "methods_agree_on_the_sign_of": {"solution_energy": true, "activation_energy_of_permeation": true}, "methods'_spread_as_a_%_of_the_activation_energy_of_diffusion": 10, "by_cell": {"cell 1": {"search": "On the potential, 220 starts, 100 shakes of the lower sites and 376 rough paths gave sites at 91 places over 1 Å apart, and 32 saddles. No saddles were found to join 8 of the paths that were refined, which count by their highest points. In its further search for the lowest site, 1610 starts had the guest in a host atom's place, and that atom in a hole beside it.", "solution_energy_eV": {"r²SCAN": -1.77, "PBEsol": -1.65, "RPBE": -0.86}, "activation_energy_of_permeation_eV": {"r²SCAN": 2.87, "PBEsol": 2.55, "RPBE": 3.25}, "activation_energy_of_diffusion_eV": {"r²SCAN": 4.65, "PBEsol": 4.2, "RPBE": 4.11}, "r²SCAN": {"lowest_site": {"neighbours_Å": "Ta 2.41, Ta 2.74, Ta 2.81, Ta 2.99", "charge_e": -0.71, "cell's_moment_μB": {"with_the_guest": 0.0, "glass_alone": 0.0}, "wavenumbers_per_cm": "186, 211, 319", "partial_volume_Å³": 10.5, "estimated_change_at_a_relaxed_volume_eV": -0.11, "host's_largest_move_Å": "Ta 4.52", "without_the_guest": "the glass relaxes to another state, at +0.41 eV on the searches' settings", "atoms_near": "Ta 1.99 -0.59 -1.23; Ta 1.55 1.95 1.15; Ta -0.47 2.63 -0.88; N -0.46 2.53 1.18; N -2.75 -0.52 -0.41; N 1.10 0.34 2.59; Ta -0.26 -1.17 2.74; N -1.59 1.44 -2.21; N 1.18 -2.32 1.79; N -0.50 -3.07 -0.63; N -1.74 -2.19 1.62; N -1.76 0.22 2.76; N 0.74 -0.95 -3.13"}, "highest_saddle": {"neighbours_Å": "Ta 2.36, N 2.38, N 2.43, N 2.52, N 2.52, Ta 2.58, Ta 2.63, Ta 2.99", "charge_e": -0.63, "cell's_moment_μB": {"with_the_guest": 0.0, "glass_alone": 0.0}, "wavenumbers_per_cm": "86, 306, 421", "partial_volume_Å³": 13.9, "estimated_change_at_a_relaxed_volume_eV": -0.17, "host's_largest_move_Å": "N 0.78", "without_the_guest": "the glass relaxes back", "atoms_near": "Ta 1.58 -1.09 1.38; N -0.91 1.96 -1.00; N 1.21 0.95 1.89; N -2.50 -0.27 -0.13; N 1.55 -1.77 -0.90; Ta 0.08 2.48 0.71; Ta -1.68 0.24 -2.01; N -0.80 -1.73 -2.29; Ta -2.34 -0.49 1.79; N 0.29 -2.88 1.20; Ta -0.12 -3.10 -0.86; Ta 1.12 -1.09 -2.88; N -1.65 1.27 2.59; N 1.97 2.74 -0.25"}, "total_energies_over_the_lowest_site's_on_the_searches'_settings_eV": {"an_even_sample_of_the_places": [["2 N, 4 Ta", 1.94], ["3 N, 5 Ta", 3.01], ["3 N, 4 Ta", 3.97], ["4 N, 5 Ta", 4.18], ["5 N, 6 Ta", 4.26], ["4 N, 3 Ta", 4.21], ["3 N, 4 Ta", 5.15], ["3 N, 4 Ta", 5.36], ["5 N, 4 Ta", 7.17], ["1 N, 4 Ta", 8.14]], "one_period_of_the_chain": [{"from": "4 N, 4 Ta", "site_eV": 4.18, "jump_Å": 3.0, "through": "4 N, 3 Ta", "converged_saddle_eV": 4.7}, {"from": "3 N, 4 Ta", "site_eV": 2.43, "jump_Å": 1.5, "through": "5 N, 4 Ta", "top_eV": 2.97}, {"from": "5 N, 5 Ta", "site_eV": 3.03, "jump_Å": 1.5, "through": "5 N, 4 Ta", "rough_path's_top_eV": 3.27}, {"from": "3 N, 5 Ta", "site_eV": 3.48, "jump_Å": 1.0, "through": "1 N, 4 Ta", "rough_path's_top_eV": 3.41}, {"from": "1 N, 3 Ta", "site_eV": 2.75, "jump_Å": 0.8, "through": "3 N, 3 Ta", "rough_path's_top_eV": 4.34}, {"from": "3 N, 3 Ta", "site_eV": 4.22, "jump_Å": 2.6, "through": "6 N, 5 Ta", "top_eV": 4.51}, {"from": "3 N, 4 Ta", "site_eV": 2.5, "jump_Å": 1.9, "through": "4 N, 4 Ta", "top_eV": 3.98}, {"from": "3 N, 5 Ta", "site_eV": 2.91, "jump_Å": 0.0, "through": "3 N, 5 Ta", "top_eV": 3.05}, {"from": "3 N, 5 Ta", "site_eV": 2.82, "jump_Å": 3.2, "through": "3 N, 3 Ta", "top_eV": 4.38}, {"from": "3 N, 4 Ta", "site_eV": 3.85, "jump_Å": 1.6, "through": "4 N, 3 Ta", "top_eV": 4.5}, {"from": "5 N, 4 Ta", "site_eV": 4.7, "jump_Å": 0.6, "through": "4 N, 4 Ta", "top_eV": 4.73}]}}}, "cell 2": {"search": "On the potential, 220 starts, 100 shakes of the lower sites and 646 rough paths gave sites at 95 places over 1 Å apart, and 34 saddles. No saddles were found to join 16 of the paths that were refined, which count by their highest points. In its further search for the lowest site, 1584 starts had the guest in a host atom's place, and that atom in a hole beside it.", "solution_energy_eV": {"PBEsol": -1.15, "RPBE": -0.57}, "no_activation_energy": "DFT converged no saddle at the highest top of the lowest chain. r²SCAN's single point at the potential's structure for that top lies 5.28 eV over the lowest site, in total energy on the searches' settings.", "r²SCAN": {"lowest_site": {"neighbours_Å": "Ta 2.43, Ta 2.57, Ta 2.72, Ta 3.11", "charge_e": -0.69, "cell's_moment_μB": {"with_the_guest": 0.0, "glass_alone": 0.0}, "wavenumbers_per_cm": "175, 244, 319", "partial_volume_Å³": 17.0, "estimated_change_at_a_relaxed_volume_eV": -0.24, "host's_largest_move_Å": "N 2.91", "without_the_guest": "the glass relaxes to another state, at +1.45 eV on the searches' settings", "atoms_near": "Ta 2.19 -1.05 0.03; Ta 1.07 1.91 1.35; Ta -1.10 0.20 -2.48; N -2.29 1.32 -1.14; N 2.71 1.04 0.31; N -1.62 -2.49 0.10; N -2.65 -0.22 1.41; Ta -1.51 -1.79 2.04; N 0.58 -0.90 -2.94; N -0.51 1.87 2.51; N 1.35 -2.84 -0.69; N -0.51 -0.60 3.15; N 0.41 2.92 -1.36; N 2.37 -1.55 1.89"}, "total_energies_over_the_lowest_site's_on_the_searches'_settings_eV": {"an_even_sample_of_the_places": [["3 N, 5 Ta", 1.48], ["4 Ta", 2.08], ["2 N, 5 Ta", 3.1], ["6 N, 4 Ta", 3.3], ["1 N, 5 Ta", 3.33], ["4 N, 6 Ta", 3.66], ["3 N, 5 Ta", 4.22], ["4 N, 4 Ta", 5.55], ["1 N, 4 Ta", 6.09], ["3 N, 4 Ta", 6.77]]}}}, "cell 3": {"search": "On the potential, 220 starts, 100 shakes of the lower sites and 679 rough paths gave sites at 91 places over 1 Å apart, and 50 saddles. No saddles were found to join 16 of the paths that were refined, which count by their highest points. In its further search for the lowest site, 1578 starts had the guest in a host atom's place, and that atom in a hole beside it.", "solution_energy_eV": {"r²SCAN": -0.66, "PBEsol": -1.12, "RPBE": -0.11}, "activation_energy_of_permeation_eV": {"r²SCAN": 3.01, "PBEsol": 2.58, "RPBE": 3.23}, "activation_energy_of_diffusion_eV": {"r²SCAN": 3.67, "PBEsol": 3.69, "RPBE": 3.34}, "r²SCAN": {"lowest_site": {"neighbours_Å": "Ta 2.48, Ta 2.54, Ta 2.59, Ta 2.64, Ta 2.67, N 2.76, N 2.81", "charge_e": -0.77, "cell's_moment_μB": {"with_the_guest": 0.0, "glass_alone": 0.0}, "wavenumbers_per_cm": "242, 269, 336", "partial_volume_Å³": 10.8, "estimated_change_at_a_relaxed_volume_eV": -0.11, "host's_largest_move_Å": "N 3.48", "without_the_guest": "the glass relaxes to another state, at +1.20 eV on the searches' settings", "atoms_near": "Ta -0.26 -0.17 2.46; Ta 0.99 1.69 -1.62; Ta -1.96 0.73 -1.52; Ta 0.26 2.40 1.06; Ta 1.11 -2.42 -0.10; N -0.94 2.46 -0.80; N 0.38 -2.02 -1.91; N 0.88 -2.05 1.91; N -1.82 -1.59 1.69; N 2.19 2.05 0.10; N 2.90 -1.10 0.34; N -2.11 -1.45 -1.79; N -3.22 0.37 0.24"}, "highest_saddle": {"neighbours_Å": "Ta 2.47, N 2.53, Ta 2.55, N 2.55, N 2.58, Ta 2.60, Ta 2.78, Ta 2.81, N 2.81, Ta 2.96", "charge_e": -0.77, "cell's_moment_μB": {"with_the_guest": 0.0, "glass_alone": 0.0}, "wavenumbers_per_cm": "164, 318, 347", "partial_volume_Å³": 18.5, "estimated_change_at_a_relaxed_volume_eV": -0.26, "host's_largest_move_Å": "N 1.26", "without_the_guest": "the glass relaxes to another state, at +0.01 eV on the searches' settings", "atoms_near": "Ta -1.66 1.82 0.21; N -2.51 0.00 -0.33; Ta 1.97 -0.09 -1.61; N 1.39 -2.03 -0.68; N 1.17 1.81 -1.41; Ta -2.06 -0.93 1.30; Ta -0.50 1.12 -2.49; Ta 1.17 -2.12 1.42; N -0.31 -0.78 2.68; N -0.02 2.29 1.71; Ta 1.08 0.79 2.65; N -0.82 -2.69 0.96; N 2.43 -0.63 1.90; Ta -0.48 -3.09 -1.02; Ta 1.22 3.11 0.24"}, "total_energies_over_the_lowest_site's_on_the_searches'_settings_eV": {"an_even_sample_of_the_places": [["1 N, 4 Ta", 1.46], ["4 N, 3 Ta", 2.37], ["3 N, 4 Ta", 2.78], ["5 N, 6 Ta", 3.2], ["2 N, 5 Ta", 3.95], ["3 N, 4 Ta", 4.63], ["5 N, 5 Ta", 4.64], ["4 N, 4 Ta", 4.9], ["2 N, 5 Ta", 6.0], ["1 N, 4 Ta", 7.76]], "one_period_of_the_chain": [{"from": "6 N, 5 Ta", "site_eV": 3.41, "jump_Å": 2.6, "through": "3 N, 6 Ta", "converged_saddle_eV": 3.77}, {"from": "3 N, 5 Ta", "site_eV": 2.5, "jump_Å": 1.1, "through": "3 N, 5 Ta", "rough_path's_top_eV": 3.5}, {"from": "4 N, 4 Ta", "site_eV": 3.07, "jump_Å": 3.2, "through": "1 N, 4 Ta", "rough_path's_top_eV": 4.17}, {"from": "3 N, 5 Ta", "site_eV": 0.91, "jump_Å": 2.4, "through": "2 N, 4 Ta", "top_eV": 3.25}, {"from": "1 N, 4 Ta", "site_eV": 2.03, "jump_Å": 1.3, "through": "2 N, 3 Ta", "top_eV": 2.79}, {"from": "3 N, 4 Ta", "site_eV": 2.43, "jump_Å": 1.9, "through": "2 N, 2 Ta", "top_eV": 3.54}, {"from": "3 N, 3 Ta", "site_eV": 3.03, "jump_Å": 0.3, "through": "3 N, 3 Ta", "top_eV": 3.16}, {"from": "5 N, 4 Ta", "site_eV": 3.01, "jump_Å": 1.7, "through": "4 N, 5 Ta", "top_eV": 4.07}, {"from": "1 N, 4 Ta", "site_eV": 2.79, "jump_Å": 1.4, "through": "2 N, 4 Ta", "top_eV": 3.21}, {"from": "1 N, 4 Ta", "site_eV": 3.36, "jump_Å": 0.2, "through": "2 N, 4 Ta", "top_eV": 3.53}, {"from": "2 N, 4 Ta", "site_eV": 3.81, "jump_Å": 0.0, "through": "2 N, 4 Ta", "top_eV": 3.69}, {"from": "3 N, 4 Ta", "site_eV": 3.65, "jump_Å": 0.7, "through": "6 N, 5 Ta", "top_eV": 3.65}]}}}}, "doubts": ["Some of these results are doubtful; see the notes after them."], "notes_on_the_results": {"doubts": ["In cell 1, at the lowest site one of the host's Ta atoms has moved 4.5 Å, to another place. The search can miss lower sites of that sort, and the way to this one wasn't calculated.", "In cell 2, the guest at another site set off a fall of the glass's own, of 0.44 eV in r²SCAN on the searches' settings, so this cell isn't fully settled. Counted from that lower glass, the site was less deep.", "In cell 2, at the lowest site one of the host's N atoms has moved 2.9 Å, to another place. The search can miss lower sites of that sort, and the way to this one wasn't calculated.", "In cell 3, at the lowest site one of the host's N atoms has moved 3.5 Å, to another place. The search can miss lower sites of that sort, and the way to this one wasn't calculated.", "The mean activation energies are over only 2 of the 3 cells."]}, "run_times": ["r²SCAN relaxation of the glass alone, in VASP, 3 runs (117 atoms): 453 to 681 s each on 16 vCPUs (AMD EPYC, Intel Xeon).", "a map of the guest's sites and hops on the learned potential PET-MAD-S 1.6, 3 runs (118 atoms): 7,055 to 9,431 s each on 32 vCPUs (AMD EPYC).", "r²SCAN single points, relaxations and vibrations at the guest's sites, in VASP, 6 runs (118 atoms): 828 to 2,840 s each on 32 vCPUs (AMD EPYC, Intel Xeon).", "final r²SCAN single point without spin, in VASP, 12 runs (117 to 118 atoms): 763 to 1,334 s each on 32 vCPUs (AMD EPYC, Intel Xeon).", "final r²SCAN single point with spin, in VASP, 3 runs (117 atoms): 1,944 to 2,200 s each on 32 vCPUs (AMD EPYC, Intel Xeon).", "r²SCAN single points with and without spin, in VASP, 9 runs (117 to 118 atoms): 413 to 799 s each on 16 vCPUs (AMD EPYC, Intel Xeon).", "final PBEsol single point without spin, in VASP, 12 runs (117 to 118 atoms): 266 to 668 s each on 32 vCPUs (AMD EPYC, Intel Xeon).", "final RPBE single point without spin, in VASP, 12 runs (117 to 118 atoms): 355 to 566 s each on 32 vCPUs (AMD EPYC, Intel Xeon).", "r²SCAN relaxation of the glass with its guest taken out, in VASP, 26 runs (117 atoms): 358 to 1,622 s each on 16 vCPUs (AMD EPYC, Intel Xeon).", "r²SCAN single points, saddles and vibrations along the guest's chains of hops, in VASP, 3 runs (118 atoms): 3,636 to 28,624 s each on 32 vCPUs (AMD EPYC, Intel Xeon).", "the guest in the host's atoms' places, on the learned potential PET-MAD-S 1.6, 3 runs (118 atoms): 2,174 to 4,129 s each on 32 vCPUs (AMD EPYC, Intel Xeon).", "r²SCAN single points of the guest's gas or crystal, in VASP (2 atoms): 239 s on 16 vCPUs (AMD EPYC).", "PBEsol single points of the guest's gas or crystal, in VASP (2 atoms): 205 s on 16 vCPUs (AMD EPYC).", "RPBE single points of the guest's gas or crystal, in VASP (2 atoms): 205 s on 16 vCPUs (AMD EPYC)."]}